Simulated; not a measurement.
{"formula": "CsRhF4", "space_group": "P-1", "property": "spin–orbit splittings at the band edges", "method": {"name": "r²SCAN with spin–orbit coupling", "program": "dft", "known_error": "In our tests on 11 semiconductors with no atom heavier than tellurium, r²SCAN's split-off energies were typically 5% under the measured ones (in Carrier and Wei, arXiv:cond-mat/0403409), while its gaps are usually too narrow, and its spin splittings have had only one test against measurement (Sakano et al., arXiv:1205.3005)."}, "notes": ["The bands, and so the gap, were made self-consistent with spin–orbit coupling, with no atom moved.", "The crystal has an inversion, which with time reversal keeps every level twofold, so no band's spins are split.", "Coordinates of k are in the reciprocal axes of the conventional cell.", "The remaining notes are on the crystal's structure and ground state.", "In our tests on compounds of Rh, Ir, Pd, Pt or Au with oxygen or a halogen, the gap in r²SCAN was typically 30 to 50% narrower than HSE06's, which may itself be too wide."], "structure": {"cell": {"a": 5.209, "b": 6.531, "c": 7.451, "alpha": 110.97, "beta": 109.7, "gamma": 91.5}, "sites": [["Cs", "2i", 0.1053, 0.1803, 0.3634], ["Rh", "2i", 0.3055, 0.5939, 0.1083], ["F", "2i", 0.0503, 0.2921, 0.9745], ["F", "2i", 0.2725, 0.6374, 0.3704], ["F", "2i", 0.3514, 0.5409, 0.8334], ["F", "2i", 0.4707, 0.1145, 0.7662]], "relaxed_in": "r²SCAN", "starting_structure": "a guess, made by putting other elements into another crystal's structure, and relaxing or resizing it with learned potentials"}, "values": {"r²SCAN_gap_without_the_coupling_eV": 2.22, "r²SCAN_gap_with_the_coupling_eV": 2.2, "valence_top_at": "near k = (0.21, 0.33, 0.04)", "conduction_bottom_at": "near k = (0.25, 0.38, −0.04)", "valence_spin_splitting_meV": 0, "valence_spin_splitting_coefficient_α_eV_Å": 0, "conduction_spin_splitting_meV": 0, "conduction_spin_splitting_coefficient_α_eV_Å": 0}, "ground_state": {"method": "r²SCAN", "program": "dft", "energy_above_hull_meV_per_atom": 0, "magnetic_order": "none"}, "notes_on_the_results": {"notes": ["Without the coupling, neither edge is a threefold level that lies clear of the other bands, so no split-off energy is given."]}, "run_times": {"this_property": ["r²SCAN+SOC single point with band energies (12 atoms, 45 k-points, with a search for the band edges over many further k-points): 14 s on 16 vCPUs (Intel Xeon)."]}}